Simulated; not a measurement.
{"formula": "BaCuPd2F8", "space_group": "P-1", "property": "refractive index and optical absorption", "method": {"name": "r²SCAN by independent particles, moved to HSE06's gap, without excitons, local fields, phonons or spin–orbit coupling", "program": "dft", "known_error": "We have no test on magnets, and in our tests on 54 other crystals with direct gaps over 1.2 eV, it missed the refractive index measured below the gap by 3% on average."}, "notes": ["The onsets share the error of HSE06's gap. In our tests on 44 magnetic insulators of 3d metals, HSE06 missed the measured gap, mostly an edge of absorption, by 0.7 eV on average, and was usually too wide.", "The remaining notes are on the crystal's structure and ground state.", "r²SCAN can choose the wrong magnetic order, or give one to a crystal that really has none."], "caution": "Some of these results are doubtful; see the notes after them.", "structure": {"cell": {"a": 4.52, "b": 4.954, "c": 8.015, "alpha": 85.32, "beta": 91.62, "gamma": 86.61}, "sites": [["Ba", "1a", 0, 0, 0], ["Cu", "1b", 0, 0, 0.5], ["Pd", "2i", 0.4344, 0.4876, 0.2839], ["F", "2i", 0.1103, 0.7676, 0.3183], ["F", "2i", 0.2228, 0.7649, 0.7435], ["F", "2i", 0.3151, 0.23, 0.4684], ["F", "2i", 0.4594, 0.2643, 0.9066]], "relaxed_in": "r²SCAN", "starting_structure": "a calculated one from the Alexandria database"}, "values": {"refractive_index_at_long_wavelengths": 1.73, "electronic_permittivity": 2.99, "refractive_index_at_589_nm": 1.79, "refractive_index_at_589_nm_by_polarisation": {"at 37° from c": 1.67, "at 38° from b": 1.82, "at 51° from a": 1.88}, "birefringence_at_long_wavelengths": 0.163, "birefringence_at_589_nm": 0.205, "abbe_number": 12, "onset_of_direct_absorption_at_1_per_μm_eV": 3.24, "onset_above_band_gap_eV": 0.02, "onset_of_direct_absorption_at_10_per_μm_eV": 3.25, "direct_absorption_at_589_nm_per_μm": 0, "efficiency_of_an_ideal_solar_cell_0.5_μm_thick_by_direct_absorption_percent": 2.6}, "ground_state": {"method": "r²SCAN", "program": "dft", "energy_above_hull_meV_per_atom": 63, "magnetic_order": "antiferromagnetic"}, "notes_on_the_results": {"notes": ["Every transition is moved up by 2.19 eV, which makes the least direct gap 3.24 eV, as in HSE06. That is also its band gap, to within 0.02 eV.", "The transition across r²SCAN's least direct gap is weak: its Kane energy 2|p|²/m is 0.07 eV, as a mean over polarisations. No transition at that point up to 3.0 eV higher has a mean Kane energy of 1 eV. But absorption is strong just above that gap, so the transition across the least direct gap doesn't describe the edge.", "The polarisations' onsets lie close together: their spread, from where one reaches 1 per μm to where all do, is 0.02 eV.", "Up to 10 eV, the mean ε₂, smoothed, has 5 peaks, of which the lowest in energy and the most prominent are 1.8 at 3.3 eV, 2.0 at 3.7 eV, 1.1 at 6.0 eV and 3.8 at 8.5 eV.", "The shift exceeds the gap that it corrects, so the strength of the absorption near the edge is uncertain. Where that absorption is strong, the index is uncertain too, even at long wavelengths. In a magnet one shift for all transitions is crude, and those within an ion's own shell, which colour many such crystals, are missing.", "The remaining notes are on the crystal's structure and ground state.", "Without a U, the gap in r²SCAN of a compound with moments on an open d shell can be several times too narrow."]}, "run_times": {"this_property": ["HSE06 single point with band energies (24 atoms, 20 k-points, bands at 7 k-points, spin-polarised): 2.0 min on 16 vCPUs (AMD EPYC).", "r²SCAN single point with independent-particle optics, 2 runs (24 atoms, 112 k-points, spin-polarised): 1.7 min (1 k-point for the optics, 62 empty bands) and 34 min (105 empty bands) on 16 vCPUs (AMD EPYC).", "Together these used 10 vCPU-hours."]}}